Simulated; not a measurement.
{"formula": "La2YMg3Ir2Pt", "space_group": "Amm2", "property": "relaxed structure and formation energy", "method": {"name": "r²SCAN", "program": "our DFT code", "known_error": "On alloys and other crystals with few anions or none in our tests, it missed measured formation enthalpies by 0.05 eV per atom and volumes by 1.5% on average. Its competing phases and elements may have used any of our builds. Put on one zero, their energies agreed within 0.13 meV per atom in nine of ten, but about one magnetic run in fifty ended in another state."}, "notes": ["A learned potential took the relaxation's first steps, and DFT finished it. No distortion of lower symmetry was looked for, except any that an order of spins or orbitals brings, so the crystal may be unstable against one.", "The values with spin–orbit coupling rest on a further run, with no atom moved. All the others leave it out. In our tests on six compounds, our DFT code and VASP differed by 0.01 eV per atom on average in the coupling's effect on the formation energy.", "The hull is built from a list of measured and predicted phases of these elements, in the same method. Most of those were relaxed by a learned potential and then loosely by DFT, which in a few left the potential's cell as it was.", "In our tests the cohesive energies of 22 transition metals missed by 0.4 eV per atom on average, and a compound carries its elements' errors in proportion.", "The states at the Fermi level are averaged over about 0.1 eV.", "A label such as Mg1 counts that element's sites, in the structure's order.", "Our list of phases has no other structure of this formula, so none was compared."], "values": {"formation_energy_eV_per_atom": -0.778, "energy_above_hull_meV_per_atom": 0, "cohesive_energy_eV_per_atom": 4.89, "band_gap_eV": 0.0, "states_at_fermi_level_per_eV_per_atom": 0.51, "unenhanced_sommerfeld_coefficient_mJ_per_K2_per_mol_of_atoms": 1.2, "density_g_per_cm3": 8.54, "volume_Å3_per_atom": 22.02, "magnetic_order": "none", "formation_energy_with_spin_orbit_eV_per_atom": -0.756, "band_gap_with_spin_orbit_eV": 0.0, "states_at_fermi_level_with_spin_orbit_per_eV_per_atom": 0.52, "dimensions_of_bonding": 3, "is_polar": true, "nearest_neighbours_Å": {"Mg–Pt": 2.7, "Mg–Ir": 2.83, "Y–Pt": 3.01, "La–Ir": 3.02}, "neighbours": {"La": "4 Ir (2 at 3.02 and 2 at 3.07 Å), 1 Pt at 3.19 Å, 6 Mg (2 at 3.28, 2 at 3.43 and 2 at 3.45 Å) and 2 La at 3.84 Å", "Y": "1 Pt at 3.01 Å, 4 Ir at 3.02 Å and 6 Mg (2 at 3.25 and 4 at 3.34 Å)", "Mg1": "2 Pt at 2.78 Å, 2 Ir at 2.83 Å, 2 Mg at 3.13 Å, 2 Y at 3.25 Å and 4 La at 3.43 Å", "Mg2": "2 Pt at 2.70 Å, 2 Ir at 2.86 and 3.01 Å, 2 Mg at 3.04 and 3.13 Å, 4 La (2 at 3.28 and 2 at 3.45 Å) and 2 Y at 3.34 Å", "Ir": "3 Mg (1 at 2.83, 1 at 2.86 and 1 at 3.01 Å), 4 La (2 at 3.02 and 2 at 3.07 Å) and 2 Y at 3.02 Å", "Pt": "6 Mg (4 at 2.70 and 2 at 2.78 Å), 1 Y at 3.01 Å and 2 La at 3.19 Å"}, "shortest_distances_of_other_pairs_Å": {"La–Y": 3.88}, "lowest_mixture_of_other_formulas": [{"formula": "LaMgIr", "space_group": "Pnma", "share_of_atoms": 0.444, "formation_energy_eV_per_atom": -0.655, "structure_is_from": "Alexandria"}, {"formula": "Y3Mg3Ir2Pt", "space_group": "P-62m", "share_of_atoms": 0.333, "formation_energy_eV_per_atom": -0.814, "structure_is_from": "OQMD"}, {"formula": "LaMgPt", "space_group": "P-62m", "share_of_atoms": 0.222, "formation_energy_eV_per_atom": -0.959, "structure_is_by_analogy": true}], "energy_above_that_mixture_meV_per_atom": -3}, "structure": {"cell": {"a": 4.107, "b": 13.022, "c": 7.41}, "sites": [["La", "4d", 0, 0.2106, 0], ["Y", "2a", 0, 0, 0.3742], ["Mg", "2b", 0.5, 0, 0.0334], ["Mg", "4e", 0.5, 0.1169, 0.6641], ["Ir", "4e", 0.5, 0.1627, 0.2861], ["Pt", "2a", 0, 0, 0.7803]], "relaxed_in": "r²SCAN", "before_relaxation": {"source": "a calculated one from the Open Quantum Materials Database", "space_group": "Amm2", "cell": {"a": 4.11, "b": 13.037, "c": 7.448}, "sites": [["La", "4d", 0, 0.2092, 0], ["Y", "2a", 0, 0, 0.3794], ["Mg", "2b", 0.5, 0, 0.038], ["Mg", "4e", 0.5, 0.1184, 0.6652], ["Ir", "4e", 0.5, 0.1637, 0.2891], ["Pt", "2a", 0, 0, 0.7826]]}}, "notes_on_the_results": {"notes": ["The formation energy is relative to double hcp La, hcp Y (ferromagnetic in r²SCAN, unlike the real metal; the moments lower that metal by about 40 meV per Y atom), hcp Mg, fcc Ir and fcc Pt.", "No lower state came from starting with parallel spins."]}, "run_times": {"relaxation_and_ground_state": ["The learned potential PET-MAD, first guess at the structure, which DFT may not use (9 atoms): 14 s on 4 vCPUs (Intel Xeon).", "Our DFT code, r²SCAN single point, 5 runs (9 atoms): from 16 s (168 k-points, light settings) to 35 s (480 k-points) on 4 vCPUs (AMD EPYC), summing to 2.1 min.", "Our DFT code, r²SCAN relaxation (9 atoms, 180 k-points, 5 steps): 17 s on 16 vCPUs (AMD EPYC).", "Our DFT code, r²SCAN single point with band energies (9 atoms, 224 k-points, bands at 211 k-points): 18 s on 16 vCPUs (AMD EPYC).", "Our DFT code, r²SCAN single point with density of states (9 atoms, 96 k-points, 768-point k-mesh for the density of states): 13 s on 16 vCPUs (AMD EPYC).", "Our DFT code, r²SCAN+SOC single point with density of states (9 atoms, 96 k-points, 768-point k-mesh for the density of states): 37 s on 16 vCPUs (AMD EPYC).", "Together these used 32 vCPU-minutes."]}}